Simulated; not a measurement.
{"formula": "CsYInTe3", "space_group": "P2_1/m", "property": "orbital make-up of the electronic states", "method": {"name": "r²SCAN+rVV10, with Löwdin's projections of the states", "program": "our DFT code", "known_error": "In our tests on 61 crystals, our DFT code and VASP agreed within 0.05 eV on a centre and 1 point on a share nine times in ten, but another choice of orbitals often changes a share by 10 to 60% of itself, and typically moves a centre by 0.1 eV, or by 0.3 for an early metal's d and 0.7 for a metal's p."}, "notes": ["Our DFT code projects the states on free atoms' orbitals, made orthogonal by Löwdin's method, and our own script averages over energy, so counts and shares are approximate.", "A shell's centre is the mean energy of the middle 80% of its filled states, over all its element's atoms, and its marks are the means around their 10% and 90% points. Its count includes its share of the bonds, so a formally empty shell has one too.", "Energies are from the Fermi level, and states are counted down to −17 eV. A shell may have gaps between its marks, so its centre is a mean and needn't be a level. Weight in a distant band can pull a mark far out, and the centre too.", "Densities of states are of both spins, and are converged to about 5%, except beside narrow peaks and in dips. Those at the Fermi level are averaged over about 0.1 eV, so beside a steep edge they take in its tail.", "The empty d shell of Cs isn't projected on, though those of Ca, Sr and Ba are. So the other atoms' figures take in part of that weight, and can read up to about a fifth higher than they would beside one of those three.", "The rest of the states lies in shells that aren't named, such as most elements' outer s, or in no orbital, as between the atoms. Most metals' empty p shells aren't projected on, so their neighbours' counts and shares take in part of that weight.", "The d shell of Y is wide enough to take in part of the neighbours' states, so its weight in the filled states and at the Fermi level can be too high.", "These states are calculated without spin–orbit coupling, which would split Cs 5p, In 5p and Te 5p."], "values": {"filled_shells": {"Cs 5p": {"electrons_per_atom": 6.0, "centre_eV": -8.73, "lower_mark_eV": -9.0, "upper_mark_eV": -8.6}, "Y 4d": {"electrons_per_atom": 1.9, "centre_eV": null, "lower_mark_eV": null, "upper_mark_eV": -1.1}, "In 5s": {"electrons_per_atom": 1.3, "centre_eV": -4.98, "lower_mark_eV": -8.8, "upper_mark_eV": -1.0}, "In 5p": {"electrons_per_atom": 1.8, "centre_eV": null, "lower_mark_eV": null, "upper_mark_eV": -0.8}, "Te 5s": {"electrons_per_atom": 1.7, "centre_eV": -10.49, "lower_mark_eV": -11.1, "upper_mark_eV": -8.3}, "Te 5p": {"electrons_per_atom": 4.6, "centre_eV": -1.87, "lower_mark_eV": -3.5, "upper_mark_eV": -0.7}}, "states_at_the_fermi_level_per_eV_per_atom": 0.37, "mean_states_per_eV_per_atom_in_ranges_from_the_fermi_level": {"−1.5 to 0 eV": 0.63, "−0.3 to 0 eV": 0.56, "0 to 0.3 eV": 0.19, "0 to 1.5 eV": 0.11}, "shares_at_the_fermi_level_percent": {"Te 5p": 67, "In 5p": 14, "In 5s": 13, "Y 4d": 4, "the rest": 3}, "states_at_the_fermi_level_per_eV_per_atom_of_its_element": {"Y 4d": 0.079, "In 5s": 0.28, "In 5p": 0.3, "Te 5s": 0.003, "Te 5p": 0.5}}, "structure": {"cell": {"a": 10.426, "b": 4.333, "c": 10.677, "beta": 106.94}, "sites": [["Cs", "2e", 0.1823, 0.25, 0.2229], ["Y", "2e", 0.6434, 0.25, 0.1487], ["In", "2e", 0.1154, 0.25, 0.5667], ["Te", "2e", 0.1386, 0.25, 0.84], ["Te", "2e", 0.5598, 0.25, 0.8505], ["Te", "2e", 0.7007, 0.25, 0.4514]], "relaxed_in": "r²SCAN+rVV10", "starting_structure": "a calculated one from the Alexandria database"}, "ground_state": {"method": "r²SCAN+rVV10", "program": "our DFT code", "energy_above_hull_meV_per_atom": 67, "magnetic_order": "none"}, "notes_on_the_results": {"notes": ["Part of Y 4d lies far down, among the s bands, which pull its lower mark down to −9.1 eV, and can pull its centre too, which comes out at −2.51 eV, so neither is given as a value.", "Part of In 5p lies far down, among the s bands, which pull its lower mark down to −10.7 eV, and can pull its centre too, which comes out at −3.69 eV, so neither is given as a value.", "Within 1.5 eV of the Fermi level the density of states, per eV and atom and averaged over about 0.1 eV, is highest (1.40) at the lower end of that range. Within 1.5 eV of the Fermi level it is lowest (0.053) at +0.85 eV."]}, "run_times": {"this_property": ["Our DFT code, r²SCAN+rVV10 single point with density of states (12 atoms, 128 k-points, 735-point k-mesh for the density of states): 1.9 min on 16 vCPUs (Intel Xeon)."]}}